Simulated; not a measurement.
{"formula": "CuV3(PO4)4", "space_group": "Pm", "property": "refractive index and optical absorption", "method": {"name": "r²SCAN+U by independent particles, moved to HSE06's gap, without excitons, local fields, phonons or spin–orbit coupling", "program": "dft", "known_error": "We have no test on magnets, and in our tests on 54 other crystals with direct gaps over 1.2 eV, it missed the refractive index measured below the gap by 3% on average."}, "notes": ["HSE06 can hold up moments and open a false gap in a compound that is really a metal, as many with one d electron or a mixed valence are.", "The onsets share the error of HSE06's gap. In our tests on 44 magnetic insulators of 3d metals, HSE06 missed the measured gap, mostly an edge of absorption, by 0.7 eV on average, and was usually too wide.", "Coordinates of k are in the reciprocal axes of the conventional cell.", "The remaining notes are on the crystal's structure and ground state.", "r²SCAN binds monovalent Cu in oxides too weakly against divalent Cu and the metal, by about 0.1 eV for each Cu atom in our test against measurement. So it makes Cu₂O unstable against CuO and Cu, though the real one is stable.", "r²SCAN+U can choose the wrong magnetic order, or give one to a crystal that really has none."], "caution": "Some of these results are doubtful; see the notes after them.", "structure": {"cell": {"a": 4.828, "b": 5.805, "c": 9.818, "beta": 91.42}, "sites": [["Cu", "1a", 0.0121, 0, 0.0007], ["V", "1a", 0.385, 0, 0.5199], ["V", "1b", 0.4734, 0.5, 0.0695], ["V", "1b", 0.8832, 0.5, 0.5561], ["P", "1a", 0.4907, 0, 0.1948], ["P", "1a", 0.8239, 0, 0.6955], ["P", "1b", 0.0287, 0.5, 0.8879], ["P", "1b", 0.3067, 0.5, 0.3803], ["O", "1a", 0.1294, 0, 0.6656], ["O", "1a", 0.1801, 0, 0.1733], ["O", "1a", 0.5649, 0, 0.3454], ["O", "1a", 0.7737, 0, 0.8461], ["O", "1b", 0.062, 0.5, 0.7353], ["O", "1b", 0.2393, 0.5, 0.2278], ["O", "1b", 0.6159, 0.5, 0.4071], ["O", "1b", 0.7226, 0.5, 0.9199], ["O", "2c", 0.1939, 0.3016, 0.9597], ["O", "2c", 0.1621, 0.2949, 0.4543], ["O", "2c", 0.626, 0.2152, 0.125], ["O", "2c", 0.6704, 0.2049, 0.6199]], "relaxed_in": "r²SCAN+U (U = 1 eV on V)", "starting_structure": "a calculated one from the Materials Project"}, "values": {"refractive_index_at_long_wavelengths": 1.98, "electronic_permittivity": 3.91, "refractive_index_at_589_nm": 1.75, "refractive_index_at_589_nm_by_polarisation": {"at 8° from c": 1.78, "along b": 1.93, "nearly perpendicular to the bc plane": 2.0}, "birefringence_at_long_wavelengths": 0.146, "birefringence_at_589_nm": 0.222, "abbe_number": null, "onset_of_direct_absorption_at_1_per_μm_eV": 1.8, "onset_above_band_gap_eV": 0.2, "onset_of_direct_absorption_at_10_per_μm_eV": 1.92, "direct_absorption_at_589_nm_per_μm": 16, "efficiency_of_an_ideal_solar_cell_0.5_μm_thick_by_direct_absorption_percent": 23.0}, "ground_state": {"method": "r²SCAN+U", "program": "dft", "energy_above_hull_meV_per_atom": 38, "magnetic_order": "ferrimagnetic", "kind_of_order_is_decided_in_this_method": false}, "notes_on_the_results": {"notes": ["Every transition is moved up by 1.28 eV, which makes the least direct gap 1.80 eV, as in HSE06. The band gap in HSE06 is 1.60 eV, and without phonons nothing is absorbed between the two.", "The transition across r²SCAN+U's least direct gap, at the zone-boundary point k = (0, 0.5, 0.5), is weak: its Kane energy 2|p|²/m is 0.02 eV, as a mean over polarisations. No transition at that point up to 3.0 eV higher has a mean Kane energy of 1 eV.", "Some polarisation reaches 1 per μm at 1.80 eV, and at 1.95 eV all of them do, a spread of 0.15 eV. The first polarisation lies along b and the last nearly perpendicular to the bc plane, 90° apart.", "Up to 9 eV, the mean ε₂, smoothed by 0.1 eV, has 5 peaks, of which the lowest in energy and the most prominent are 2.4 at 2.0 eV, 0.96 at 2.6 eV, 1.8 at 5.3 eV and 2.3 at 7.6 eV.", "Light of 589 nm lies above the direct gap, so the index there is the real part of a complex one, which we haven't tested and which can change fast with the wavelength. The mean index doesn't rise from 656 nm to 486, where it is 2.45 and 1.92, so it has no Abbe number.", "Sunlight (AM1.5G) offers 25.6 mA/cm² above the band gap of 1.60 eV, of which a film 500 nm thick on a mirror, with no reflection at its front, absorbs 19.4 by direct transitions. With only the radiative loss of a perfect absorber with that gap, a film's efficiency would be 23.0%. That is as uncertain as the absorption near the edge.", "The shift exceeds the gap that it corrects, so the strength of the absorption near the edge is uncertain. Where that absorption is strong, the index is uncertain too, even at long wavelengths. In a magnet one shift for all transitions is crude, and those within an ion's own shell, which colour many such crystals, are missing.", "The remaining notes are on the crystal's structure and ground state.", "The magnetic order is undecided, since the lowest states are too close to rank with confidence.", "The gap depends on the order: in r²SCAN+U and on the same k-points, another state, with a net moment of 6.0 μB per formula unit, has a gap that is 0.08 eV wider.", "The crystal has moments on Cu, which has no U, and in our tests on such compounds the gap in r²SCAN+U was typically a third of HSE06's."]}, "run_times": {"this_property": ["HSE06 single point with band energies (24 atoms, 30 k-points, bands at 7 k-points, spin-polarised): 72 s on 16 vCPUs (AMD EPYC).", "r²SCAN+U single point with independent-particle optics (24 atoms, 168 k-points, 84-point k-mesh for the optics, 168 bands, k·p interpolation between the k-points, spin-polarised): 91 s on 16 vCPUs (AMD EPYC).", "r²SCAN+U single point with independent-particle optics (24 atoms, 168 k-points, 1 k-point for the optics, 45 empty bands, spin-polarised): 2.2 min on 16 vCPUs (AMD EPYC).", "Together these used 79 vCPU-minutes."]}}